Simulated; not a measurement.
{"material": "amorphous Ge₄₄As₈Se₃₁Te₁₇", "nominal_atomic_percent": {"As": 8.0, "Ge": 44.0, "Se": 31.0, "Te": 17.0}, "how_its_cells_were_made": "A learned potential (a NEP) cooled 6 melts of about 100 atoms (starting temperature 1200 K) at 0.7 K/ps, under 0.3 GPa, and another, PET-MAD, annealed them. VASP, in r²SCAN+rVV10 without spin, then relaxed each glass's atoms and volume at 0 K. The melts were cooled under a load, which was chosen to bring six trial glasses near their measured densities. So fast a quench leaves more disorder than a real glass has, and the composition may really crystallise or unmix.", "cell": "Number 5 of 6. One cell's values scatter about the glass's.", "atoms_in_the_cell": {"As": 8, "Ge": 44, "Se": 31, "Te": 17}, "structure": {"method": "A learned potential's quench, last relaxed in r²SCAN+rVV10 by our DFT code.", "cubic_cell_side_angstrom": 14.069, "positions_angstrom": {"As": [[5.27, 2.33, 12.82], [3.56, 5.74, 3.27], [0.88, 9.99, 1.11], [5.37, 4.36, 11.38], [11.25, 5.93, 2.79], [8.73, 9.02, 4.46], [3.34, 9.4, 0.96], [3.04, 5.09, 0.96]], "Ge": [[10.36, 2.92, 5.41], [9.15, 7.05, 12.09], [11.68, 0.09, 3.79], [2.34, 14.0, 0.36], [1.75, 12.87, 4.5], [11.88, 10.4, 8.14], [9.03, 6.95, 3.03], [11.73, 5.08, 5.0], [6.05, 1.61, 6.83], [8.43, 1.21, 10.02], [5.18, 3.83, 0.72], [0.56, 13.36, 7.22], [12.18, 0.56, 0.11], [9.61, 4.1, 0.9], [3.49, 7.21, 13.81], [11.37, 3.85, 11.7], [9.51, 13.24, 4.56], [12.73, 8.76, 4.99], [9.43, 12.87, 7.0], [4.56, 11.2, 13.02], [10.79, 9.85, 11.24], [1.2, 6.16, 3.98], [13.94, 6.43, 7.77], [9.71, 0.49, 13.55], [4.55, 13.04, 6.72], [6.46, 10.47, 9.42], [7.38, 7.43, 5.87], [11.32, 0.13, 7.86], [0.78, 12.15, 13.83], [1.67, 4.74, 11.03], [10.67, 9.06, 0.77], [0.92, 0.59, 11.2], [12.95, 7.12, 11.48], [5.06, 3.97, 4.68], [2.76, 12.99, 10.47], [12.4, 8.06, 2.54], [8.9, 12.01, 2.51], [6.9, 5.97, 12.61], [6.6, 3.01, 9.75], [5.64, 6.87, 8.94], [13.25, 13.15, 2.04], [2.88, 3.09, 8.02], [7.97, 1.94, 2.45], [3.91, 9.65, 7.08]], "Se": [[2.64, 5.31, 8.75], [10.87, 11.52, 1.3], [12.39, 9.39, 13.1], [12.94, 12.9, 12.55], [13.35, 4.79, 10.27], [9.38, 10.79, 7.96], [7.87, 7.74, 8.17], [4.41, 12.98, 0.69], [0.56, 10.98, 3.3], [2.16, 11.11, 11.99], [10.57, 7.43, 10.21], [12.86, 2.72, 13.33], [7.8, 0.83, 4.62], [12.75, 12.69, 9.03], [7.53, 13.94, 8.15], [4.6, 1.68, 9.12], [0.43, 6.97, 1.89], [4.36, 9.04, 9.49], [8.71, 9.33, 12.62], [8.11, 5.4, 4.75], [4.06, 12.31, 4.45], [8.75, 2.61, 12.99], [2.44, 12.01, 8.22], [5.61, 7.94, 12.84], [14.06, 4.37, 4.96], [12.54, 11.01, 5.78], [10.95, 2.22, 2.97], [10.72, 5.91, 13.51], [7.95, 13.81, 1.09], [7.25, 3.79, 7.67], [6.04, 11.01, 6.94]], "Te": [[5.06, 2.07, 2.65], [1.14, 8.08, 5.79], [12.67, 1.31, 5.92], [4.15, 8.37, 3.21], [5.36, 12.78, 10.78], [7.24, 5.6, 1.19], [7.14, 10.12, 2.66], [11.34, 7.16, 6.6], [10.7, 2.28, 9.2], [9.1, 13.16, 11.42], [0.73, 1.78, 8.76], [1.31, 0.85, 2.62], [2.95, 2.47, 5.53], [0.06, 8.57, 9.4], [4.8, 7.01, 6.3], [2.53, 2.14, 12.83], [1.93, 7.35, 11.74]]}}, "density": {"method": "The volume that VASP's r²SCAN+rVV10 gave after the learned potential's quench.", "known_error": "It was about 4% under the measured density in 32 chalcogenide glasses and films.", "g_per_cm3": 5.02}, "thermal_conductivity": {"method": "Calculated by the harmonic theory of Allen and Feldman, in r²SCAN+rVV10 without spin, by our plane-wave PAW DFT code. That relaxed the cell's atoms again at its volume, to 0.003 eV/Å, and found its force constants by perturbation theory, at 300 eV and Γ. They were interpolated to 4×4×4 wavevectors. The long-ranged forces of the Born charges are left out in this cell, where the filled and empty levels at that k-point, which may be a defect's, lie within 0.5 eV, and the levels there are smeared by 0.05 eV. A mode's diffusivity sums its couplings to the others by the heat flux, and we gave that sum's delta function a Gaussian's standard deviation of 0.39 meV, which is four spacings of the lower half of the modes. The modes have Bose–Einstein statistics, and the structure is frozen at every temperature. Anharmonicity, the long free paths of sound waves, any electrons' heat and a film's interfaces are left out.", "known_error": "It usually reads low, and it failed its check on changes. For about 35 chalcogenide glasses and films at room temperature, it gave a median of about 0.75 of the measured value, and 0.6 to 1.15 for eight in ten. Most bulk selenides read about 0.7, as did Ge₂Sb₂Te₅, the best-measured film, while one laboratory's films and two Te-rich glasses mostly read high. It followed the changes among bulk Ge–Ga–Se glasses, but among like tellurides it did worse than assuming none. Other temperatures are unchecked, and many such glasses soften or crystallise below 600 K.", "at_300_k_w_per_m_k": 0.183, "along_x_y_and_z_at_300_k_w_per_m_k": [0.187, 0.167, 0.195], "by_temperature_w_per_m_k": {"100 K": 0.165, "150 K": 0.176, "200 K": 0.18, "250 K": 0.182, "300 K": 0.183, "400 K": 0.184, "500 K": 0.185, "600 K": 0.185}}, "run_times": ["r²SCAN+rVV10 relaxation, perturbation theory and Allen–Feldman sums in our DFT code (100 atoms): 971 s on 16 vCPUs (AMD EPYC)."]}